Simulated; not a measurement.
{"formula": "RbSrMnBr5", "space_group": "C2/c", "property": "refractive index and optical absorption", "method": {"name": "r²SCAN+U+rVV10 by independent particles, moved to HSE06's gap, without excitons, local fields, phonons or spin–orbit coupling", "program": "dft", "known_error": "We have no test on magnets, and in our tests on 54 other crystals with direct gaps over 1.2 eV, it missed the refractive index measured below the gap by 3% on average."}, "notes": ["In a magnet one shift for all transitions is crude, and those within an ion's own shell, which colour many such crystals, are missing.", "The onsets share the error of HSE06's gap. We have no test on such salts of divalent manganese, and in our tests on ten ionic halides without moments, to which it gave 4 to 6 eV, HSE06 was 1.1 to 2.6 eV narrower than the measured band gap.", "The remaining notes are on the crystal's structure and ground state.", "In our tests on five chlorides and bromides, the gap in r²SCAN with a U was up to 1.5 eV too narrow.", "r²SCAN+U+rVV10 can choose the wrong magnetic order, or give one to a crystal that really has none."], "caution": "The crystal's structure or ground state is in some doubt; see the notes after the results.", "values": {"refractive_index_at_long_wavelengths": 1.69, "electronic_permittivity": 2.85, "refractive_index_at_589_nm": 1.72, "refractive_index_at_589_nm_by_polarisation": {"nearly perpendicular to the bc plane": 1.71, "along b": 1.72, "at 5° from c": 1.73}, "birefringence_at_long_wavelengths": 0.018, "birefringence_at_589_nm": 0.02, "abbe_number": 34, "onset_of_direct_absorption_at_1_per_μm_eV": 5.08, "onset_above_band_gap_eV": 0.12, "onset_of_direct_absorption_at_10_per_μm_eV": 5.87, "direct_absorption_at_589_nm_per_μm": 0, "efficiency_of_an_ideal_solar_cell_0.5_μm_thick_by_direct_absorption_percent": 0.0}, "structure": {"cell": {"a": 9.537, "b": 13.017, "c": 10.379, "beta": 112.29}, "sites": [["Rb", "4e", 0, 0.3561, 0.25], ["Sr", "4a", 0, 0, 0], ["Mn", "4e", 0, 0.683, 0.25], ["Br", "4e", 0, 0.102, 0.25], ["Br", "8f", 0.1288, 0.2092, 0.6271], ["Br", "8f", 0.1723, 0.4294, 0.9457]], "relaxed_in": "r²SCAN+U+rVV10 (U = 1.7 eV on Mn)", "starting_structure": "a calculated one from the Alexandria database"}, "ground_state": {"method": "r²SCAN+U+rVV10", "program": "dft", "energy_above_hull_meV_per_atom": 78, "magnetic_order": "ferromagnetic", "kind_of_order_is_decided_in_this_method": false}, "notes_on_the_results": {"notes": ["Every transition is moved up by 0.71 eV, which makes the least direct gap 4.96 eV, as in HSE06. That is also its band gap.", "The transition across r²SCAN+U+rVV10's least direct gap, at Γ, is allowed: its Kane energy 2|p|²/m is 2.01 eV, as a mean over polarisations. Another strong transition lies only 0.09 eV higher, and isn't counted.", "Some polarisation reaches 1 per μm at 5.01 eV, and at 5.12 eV all of them do, a spread of 0.11 eV. The first polarisation lies nearly perpendicular to the bc plane and the last along b, 90° apart.", "Up to 12 eV, the mean ε₂, smoothed by 0.1 eV, has peaks of 2.3 at 6.5 eV and 4.3 at 8.4 eV.", "The remaining notes are on the crystal's structure and ground state.", "The magnetic order is undecided, since the lowest states are too close to rank with confidence.", "The gap depends on the order: in r²SCAN+U+rVV10 and on the same k-points, another state, with opposed spins and no net moment, has a gap that is 0.28 eV wider."]}, "run_times": {"this_property": ["HSE06 single point with band energies (16 atoms, 12 k-points, bands at 4 k-points, spin-polarised): 75 s on 16 vCPUs (Intel Xeon).", "r²SCAN+U+rVV10 single point with independent-particle optics (16 atoms, 84 k-points, 195 bands, k·p interpolation between the k-points, spin-polarised): 3.1 min on 16 vCPUs (Intel Xeon).", "r²SCAN+U+rVV10 single point with independent-particle optics (16 atoms, 84 k-points, 1 k-point for the optics, 67 empty bands, spin-polarised): 1.8 min on 16 vCPUs (Intel Xeon).", "Together these used 98 vCPU-minutes."]}}